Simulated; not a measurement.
{"formula": "Na3Sr2EuBiP2", "space_group": "Amm2", "property": "electric field gradients and quadrupole couplings", "method": {"name": "r²SCAN+rVV10", "program": "dft", "known_error": "In our tests on 74 crystals, none a known magnet or with a U, 83 quadrupole couplings lay typically 10% from the measured ones, but small ones can be far off, and in four salts with nearly degenerate d orbitals Fe's Mössbauer splittings were mostly 1.6 to 3 times too large."}, "notes": ["The gradients are for atoms at rest. Vzz is the tensor's principal value of largest size. A coupling is the size of eQVzz/h, for the isotope's tabulated quadrupole moment Q (Stone, IAEA, INDC(NDS)-0833, 2021, and for Bi arXiv:2503.19488). A site's number counts its element's sites in the structure's order. The gradients are calculated with harder PAW data than usual, which can change the gradients at elements other than Bi by about a tenth.", "Spin–orbit coupling is left out, which can move the gradients at and beside Eu and Bi. In our tests it moved some heavy elements' by next to nothing, and Bi's in Bi₂Se₃ by over half.", "We haven't compared a gradient at Eu with measurement, so the known error doesn't cover it.", "The gradients are those of the magnetic state, whose order, uneven filling of the orbitals or slight distortion can give a site a gradient or an asymmetry that the structure's symmetry forbids. Where it makes a site's atoms differ, the largest is given. An NQR line leaves out the hyperfine field of that order, which would split it.", "The remaining notes are on the crystal's structure and ground state.", "r²SCAN can make the volume of a compound of divalent Eu 5% too small.", "r²SCAN puts europium's filled 4f states too high, so the real gap may be much wider than r²SCAN's.", "With spin–orbit coupling a gap in r²SCAN+rVV10 is usually too narrow, so it needn't be nearer the real one than the gap without.", "r²SCAN+rVV10 can choose the wrong magnetic order, or give one to a crystal that really has none."], "caution": "Some of these results are doubtful; see the notes after them.", "values": {"sites": {"Na1": {"Vzz_1e21_V_per_m2": -0.52, "asymmetry": 0.99, "isotope": "23Na", "quadrupole_coupling_size_MHz": 1.3, "highest_NQR_line_MHz": 0.75}, "Na2": {"Vzz_1e21_V_per_m2": 0.41, "asymmetry": 0.7, "isotope": "23Na", "quadrupole_coupling_size_MHz": 1.04, "highest_NQR_line_MHz": 0.562}, "Sr": {"Vzz_1e21_V_per_m2": 6.27, "asymmetry": 0.1, "isotope": "87Sr", "quadrupole_coupling_size_MHz": 46.2, "highest_NQR_line_MHz": 7.7}, "Eu": {"Vzz_1e21_V_per_m2": 14.0, "asymmetry": 0.09, "isotope": "151Eu", "quadrupole_coupling_size_MHz": 307, "highest_NQR_line_MHz": 91.9}, "Bi": {"Vzz_1e21_V_per_m2": -31.4, "asymmetry": 0.08, "Vzz_axis": "along a", "isotope": "209Bi", "quadrupole_coupling_size_MHz": 321, "highest_NQR_line_MHz": 53.4}, "P": {"Vzz_1e21_V_per_m2": -0.24, "asymmetry": 0.38}}}, "structure": {"cell": {"a": 4.609, "b": 13.453, "c": 7.825}, "sites": [["Na", "2a", 0, 0, 0], ["Na", "4d", 0, 0.1288, 0.3869], ["Sr", "4e", 0.5, 0.2172, 0.0388], ["Eu", "2b", 0.5, 0, 0.6894], ["Bi", "2b", 0.5, 0, 0.2611], ["P", "4d", 0, 0.1645, 0.7561]], "relaxed_in": "r²SCAN+rVV10", "starting_structure": "a calculated one from the Open Quantum Materials Database"}, "ground_state": {"method": "r²SCAN+rVV10", "program": "dft", "energy_above_hull_meV_per_atom": 58, "magnetic_order": "ferromagnetic", "kind_of_order_is_decided_in_this_method": false}, "notes_on_the_results": {"notes": ["By Löwdin's projections, Bi's p orbital along the axis of Vzz holds 1.56 electrons, and the two across it 1.40 each on average. These counts move charge from anions to cations, so they compare only between sites with like neighbours, and to about 0.03 electron. In our tests an imbalance of under 0.2 electron followed the gradient poorly.", "Where the asymmetry is near 1, Vzz's sign and axis say little.", "The remaining notes are on the crystal's structure and ground state.", "The magnetic order is undecided, since the lowest states are too close to rank with confidence.", "The gap depends on the order: in r²SCAN+rVV10 and on the same k-points, another state, with opposed spins and no net moment, has a gap that is 0.11 eV wider."]}, "run_times": {"this_property": ["r²SCAN+rVV10 single point with electric field gradients (9 atoms, 256 k-points, spin-polarised, 800 eV cutoff): 1.9 min on 16 vCPUs (Intel Xeon).", "r²SCAN+rVV10 single point (9 atoms, 256 k-points, spin-polarised): 26 s on 16 vCPUs (AMD EPYC).", "Together these used 37 vCPU-minutes."]}}